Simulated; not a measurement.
{"formula": "Ti3NiSi3", "space_group": "C2/m", "property": "orbital make-up of the electronic states", "method": {"name": "r²SCAN, with Löwdin's projections of the states", "program": "our DFT code", "known_error": "In our tests on 61 crystals, our DFT code and VASP agreed within 0.05 eV on a centre and 1 point on a share nine times in ten, but another choice of orbitals often changes a share by 10 to 60% of itself, and typically moves a centre by 0.1 eV, or by 0.3 for an early metal's d and 0.7 for a metal's p."}, "notes": ["Our DFT code projects the states on free atoms' orbitals, made orthogonal by Löwdin's method, and our own script averages over energy, so counts and shares are approximate.", "A shell's centre is the mean energy of the middle 80% of its filled states, over all its element's atoms, and its marks are the means around their 10% and 90% points. Its count includes its share of the bonds, so a formally empty shell has one too.", "Energies are from the Fermi level, and states are counted down to −12 eV, or −17 for Ti 3d and Si 3p. A shell may have gaps between its marks, so its centre is a mean and needn't be a level. Weight in a distant band can pull a mark far out, and the centre too.", "Densities of states are of both spins, and are converged to about 5%, except beside narrow peaks and in dips. Those at the Fermi level are averaged over about 0.1 eV, so beside a steep edge they take in its tail.", "The rest of the states lies in shells that aren't named, such as most elements' outer s, or in no orbital, as between the atoms. Most metals' empty p shells aren't projected on, so their neighbours' counts and shares take in part of that weight."], "values": {"filled_shells": {"Ti 3d": {"electrons_per_atom": 3.0, "centre_eV": -1.91, "lower_mark_eV": -5.4, "upper_mark_eV": -0.3}, "Ni 3d": {"electrons_per_atom": 8.9, "centre_eV": -2.74, "lower_mark_eV": -4.3, "upper_mark_eV": -1.2}, "Si 3p": {"electrons_per_atom": 3.1, "centre_eV": -3.85, "lower_mark_eV": -7.4, "upper_mark_eV": -1.5}}, "states_at_the_fermi_level_per_eV_per_atom": 0.58, "mean_states_per_eV_per_atom_in_ranges_from_the_fermi_level": {"−1.5 to 0 eV": 0.65, "−0.3 to 0 eV": 0.56, "0 to 0.3 eV": 0.63, "0 to 1.5 eV": 0.63}, "shares_at_the_fermi_level_percent": {"Ti 3d": 74, "Ni 3d": 12, "Si 3p": 7, "the rest": 7}, "states_at_the_fermi_level_per_eV_per_atom_of_its_element": {"Ti 3d": 1.0, "Ni 3d": 0.47, "Si 3p": 0.1}}, "structure": {"cell": {"a": 9.362, "b": 3.668, "c": 12.231, "beta": 109.61}, "sites": [["Ti", "4i", 0.0172, 0, 0.3772], ["Ti", "4i", 0.1039, 0, 0.9198], ["Ti", "4i", 0.2437, 0, 0.2263], ["Ni", "4i", 0.2656, 0, 0.6039], ["Si", "4i", 0.3665, 0, 0.4547], ["Si", "4i", 0.3805, 0, 0.9245], ["Si", "4i", 0.4736, 0, 0.7661]], "relaxed_in": "r²SCAN", "starting_structure": "a calculated one from the Alexandria database"}, "ground_state": {"method": "r²SCAN", "program": "our DFT code", "energy_above_hull_meV_per_atom": 28, "magnetic_order": "none"}, "notes_on_the_results": {"notes": ["Within 1.5 eV of the Fermi level the density of states, per eV and atom and averaged over about 0.1 eV, is highest (0.93) at −1.25 eV. Within 1.5 eV of the Fermi level it is lowest (0.34) at +0.55 eV."]}, "run_times": {"this_property": ["Our DFT code, r²SCAN single point with density of states (14 atoms, 11×11×11 k-mesh, 19×19×19 k-mesh for the density of states): 3.2 min on 16 vCPUs (AMD EPYC)."]}}